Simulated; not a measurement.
{"formula": "GeNb2Se6", "space_group": "C2/m", "property": "orbital make-up of the electronic states", "method": {"name": "r²SCAN+rVV10, with Löwdin's projections of the states", "program": "our DFT code", "known_error": "In our tests on 61 crystals, our DFT code and VASP agreed within 0.05 eV on a centre and 1 point on a share nine times in ten, but another choice of orbitals often changes a share by 10 to 60% of itself, and typically moves a centre by 0.1 eV, or by 0.3 for an early metal's d and 0.7 for a metal's p."}, "notes": ["Our DFT code projects the states on free atoms' orbitals, made orthogonal by Löwdin's method, and our own script averages over energy, so counts and shares are approximate.", "A shell's centre is the mean energy of the middle 80% of its filled states, over all its element's atoms, and its marks are the means around their 10% and 90% points. Its count includes its share of the bonds, so a formally empty shell has one too.", "Energies are from the Fermi level, and states are counted down to −17 eV. A shell may have gaps between its marks, so its centre is a mean and needn't be a level. Weight in a distant band can pull a mark far out, and the centre too.", "Densities of states are of both spins, and are converged to about 5%, except beside narrow peaks and in dips. Those at the Fermi level are averaged over about 0.1 eV, so beside a steep edge they take in its tail.", "The rest of the states lies in shells that aren't named, such as most elements' outer s, or in no orbital, as between the atoms. Most metals' empty p shells aren't projected on, so their neighbours' counts and shares take in part of that weight.", "These states are calculated without spin–orbit coupling, which would split Se 4p."], "values": {"filled_shells": {"Ge 4s": {"electrons_per_atom": 1.8, "centre_eV": -7.16, "lower_mark_eV": -11.2, "upper_mark_eV": -1.1}, "Ge 4p": {"electrons_per_atom": 2.2, "centre_eV": null, "lower_mark_eV": null, "upper_mark_eV": -0.9}, "Nb 4d": {"electrons_per_atom": 4.0, "centre_eV": null, "lower_mark_eV": null, "upper_mark_eV": -1.1}, "Se 4p": {"electrons_per_atom": 4.3, "centre_eV": -3.09, "lower_mark_eV": -5.4, "upper_mark_eV": -1.0}}, "states_at_the_fermi_level_per_eV_per_atom": 0.37, "mean_states_per_eV_per_atom_in_ranges_from_the_fermi_level": {"−1.5 to 0 eV": 0.5, "−0.3 to 0 eV": 0.33, "0 to 0.3 eV": 0.33, "0 to 1.5 eV": 0.38}, "shares_at_the_fermi_level_percent": {"Se 4p": 54, "Nb 4d": 25, "Ge 4p": 9, "Ge 4s": 8, "the rest": 4}, "states_at_the_fermi_level_per_eV_per_atom_of_its_element": {"Ge 4s": 0.28, "Ge 4p": 0.31, "Nb 4d": 0.41, "Se 4p": 0.3}}, "structure": {"cell": {"a": 12.516, "b": 3.356, "c": 10.666, "beta": 112.45}, "sites": [["Ge", "2a", 0, 0, 0], ["Nb", "4i", 0.3113, 0, 0.7017], ["Se", "4i", 0.018, 0, 0.257], ["Se", "4i", 0.2284, 0, 0.1352], ["Se", "4i", 0.3415, 0, 0.4574]], "relaxed_in": "r²SCAN+rVV10", "starting_structure": "a calculated one from the Alexandria database"}, "ground_state": {"method": "r²SCAN+rVV10", "program": "our DFT code", "energy_above_hull_meV_per_atom": 122, "magnetic_order": "none"}, "notes_on_the_results": {"notes": ["Part of Ge 4p lies far down, among the s bands, which pull its lower mark down to −11.7 eV, and can pull its centre too, which comes out at −3.82 eV, so neither is given as a value.", "Part of Nb 4d lies far down, among the s bands, which pull its lower mark down to −9.2 eV, and can pull its centre too, which comes out at −3.26 eV, so neither is given as a value.", "Within 1.5 eV of the Fermi level the density of states, per eV and atom and averaged over about 0.1 eV, is highest (0.99) at −1.15 eV. Within 1.5 eV of the Fermi level it is lowest (0.22) at −0.35 eV."]}, "run_times": {"this_property": ["Our DFT code, r²SCAN+rVV10 single point with density of states (9 atoms, 11×11×11 k-mesh, 21×21×21 k-mesh for the density of states): 4.7 min on 16 vCPUs (Intel Xeon)."]}}